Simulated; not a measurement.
{"fragment": "SiI2OH", "formula": "SiHOI2", "face": "hexagonal MoSi₂(10-11)", "about": "Part of a network of reactions for the thermal atomic layer deposition of MoSi2 on itself. The slab was cut from the crystal at rev-vdW-DF2's lattice (a = 4.612, c = 6.600 Å), and is 6.8 Å thick, with its lowest 45% of atoms held and Si outermost. In rev-vdW-DF2 it had the lowest surface energy, by only 0.7%, of 24 endings of 6 low-index faces that aren't polar, each in its smallest cell, at chemical potentials midway between those of the film's equilibria with its two neighbouring solids. In rev-vdW-DF2's tests of this slab with Cl, CO and an adatom, a finer k-mesh than the energies' moved an energy of adsorption by up to 0.02 eV (1.5%), a wider cell (where the site was the same) by 0.02 eV (1.3%), and more held layers by 0.03 eV (2.0%), where the percentages are of those energies' mean size. The solid MoSi2 of a cycle's reactions is the usual form, against which this one's static energy is +0.028 eV an atom in rev-vdW-DF2. The film is taken to be this form of the crystal, though it may grow in another, or be amorphous.", "method": "Plane-wave PAW DFT. rev-vdW-DF2 made the structures and vibrations, from starts that learned potentials proposed, and r²SCAN+rVV10, optB88-vdW and RPBE are single points on those structures. optB88-vdW is close kin to rev-vdW-DF2, so their agreement shows little, and RPBE has no dispersion, so it binds large fragments too weakly. A star marks what is adsorbed. Each fragment is alone in its cell on a clean face, where a film that grows is crowded and rough. Energies are electronic, with no zero-point energy unless they say so. The slab is Mo18Si42, with its lowest 27 atoms held, in a cell of 1.07 nm² by 22.5 Å, with a dipole correction. Its k-mesh is 2×2 shifted for structures and 3×3 for energies, which are extrapolated from a Gaussian smearing of 0.2 eV. Each energy had a search for lower electronic states. rev-vdW-DF2's also tested for a magnet, and the other methods have spin only where it found one. Free molecules and solids were relaxed in rev-vdW-DF2 too, in cells and meshes of their own, and each method has one cutoff for them and the slab. Atoms count as bonded within 1.22 times the sum of their covalent radii plus 0.1 Å, and hollows of different stacking aren't told apart. Wavenumbers are with the slab held still, so by the reduced mass the stretch of a bond to one of its atoms is too low, by up to about half where that atom is much the lighter.", "search": "The learned potential PET-MAD relaxed 112 starts, which were made by docking it at random sites. It then tried 64 changes to the lowest. Another learned potential relaxed 144 more starts. DFT relaxed 2 of the proposed structures.", "known_errors": ["Against 9 binding energies of H, O and small molecules on Ru, Rh and Ir, derived from measurements, the mean absolute error was 0.33 eV (29% of the mean size) in rev-vdW-DF2, 0.49 (43%) in r²SCAN+rVV10, 0.33 (29%) in optB88-vdW and 0.29 (25%) in RPBE. In rev-vdW-DF2, all of them were too strong. RPBE's error is mostly that of NH₃ and two alkanes, which it binds too weakly or not at all. In rev-vdW-DF2, 7 differences between them of over 0.2 eV (0.61 on average) were 25% off, and 100% had the right sign. So rev-vdW-DF2 missed our pass mark (0.2 eV and 25%, with differences under 50% off and 85% right in sign). Trends between faces are barely tested. No measured case had a halogen, a precursor or a large ligand, or was on Mo or a compound.", "A random 75 early fragments were searched again, about three times as hard and from another seed. In rev-vdW-DF2 that found a state over 0.1 eV lower (3% of a mean formation energy) in 6 of them, by at most 0.8 eV. The larger ones among them had had about 50 to 65 starts on PET-MAD, where later ones have 112."], "first_starts_that_became_something_else_on_PET-MAD": {"SiIOH* + I*": 27, "SiOH* + 2 I*": 4, "SiI2* + OH*": 3}, "formation_energy_eV": {"reaction": "H2O(g) + SiH4(g) + 2 HI(g) → SiI2OH* + 3.5 H2(g)", "rev-vdW-DF2": -3.62, "r²SCAN+rVV10": -3.77, "optB88-vdW": -3.64, "RPBE": -2.14, "range": "1.63 eV, 50% of their mean size (0.15 eV without RPBE)", "signs": "agree"}, "in_rev-vdW-DF2": {"bonded": "O to 1 Si; Si to 1 Mo and 1 Si", "bonds_to_the_slab_Å": {"O1–Si(s)": [1.88], "Si3–Mo(s)": [2.46], "Si3–Si(s)": [2.77]}, "own_bonds_Å": {"O1–H2": 0.98, "O1–Si3": 1.85, "Si3–I4": 2.5, "Si3–I5": 2.61}, "bader_charge_e": -0.54, "bader_charges_e": {"O1": -1.46, "H2": 0.59, "Si3": 1.17, "I4": -0.45, "I5": -0.4}, "work_function_eV": {"clean": 5.07, "with_it": 4.9}, "d_band_centre_of_the_bonded_atoms_when_clean_eV": -0.1, "largest_move_of_a_slab_atom_Å": 0.19, "poses_and_their_eV_above_it_on_the_structures_mesh": [["O to 1 Si; Si to 1 Mo and 1 Si", 0.0], ["Si to 1 Si; I to 1 Mo and 1 Si", 0.19]], "structure_Å": "O1 0.00 0.00 1.30; H2 0.53 -0.51 1.95; Si3 -1.85 -0.10 1.22; I4 -2.47 1.26 3.23; I5 -2.01 -2.47 2.31; Si(s) 0.28 -0.28 -0.54; Mo(s) -2.18 0.44 -1.16"}, "run_times": ["a search for a fragment's poses with the learned potential PET-MAD (65 atoms): 595 s on 16 vCPUs (Intel Xeon).", "relaxations with a learned potential, and not DFT (65 atoms): 25 s on one shared H100.", "rev-vdW-DF2 relaxation of a slab, 3 runs (60 to 65 atoms): 35 to 223 s each on 16 vCPUs (AMD EPYC, Intel Xeon).", "rev-vdW-DF2 single point on a slab, with a search for lower electronic states, 3 runs (60 to 65 atoms): 17 to 202 s each on 16 vCPUs (AMD EPYC).", "r²SCAN+rVV10 single point on a slab, with a search for lower electronic states, 2 runs (60 to 65 atoms): 61 to 65 s each on 16 vCPUs (AMD EPYC).", "optB88-vdW single point on a slab, with a search for lower electronic states, 2 runs (60 to 65 atoms): 32 to 101 s each on 16 vCPUs (AMD EPYC, Intel Xeon).", "RPBE single point on a slab, with a search for lower electronic states, 2 runs (60 to 65 atoms): 34 to 39 s each on 16 vCPUs (Intel Xeon).", "rev-vdW-DF2 force constants of an adsorbate by finite differences in the DFT code (65 atoms): 674 s on 16 vCPUs (Intel Xeon)."]}